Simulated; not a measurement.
{"formula": "C20H12MnN2O4", "space_group": "C2/c", "property": "band gap", "method": {"name": "HSE06, without phonons or spin–orbit coupling", "program": "dft", "known_error": "In our tests on eight chalcogenides of divalent manganese, HSE06 missed the measured gap by 0.3 eV on average, and was about 1 eV too narrow in the one oxide."}, "notes": ["HSE06's band edges were sought on its k-mesh, at points where the ground state's bands lie at or near their edges, and where its own levels pointed to a narrower gap. So a place that symmetry doesn't fix is usually taken from those bands, and is only rough.", "Excitations within a partly filled d shell can absorb light far below this gap.", "Coordinates of k are in the reciprocal axes of the conventional cell.", "The remaining notes are on the crystal's structure and ground state.", "r²SCAN+rVV10 can choose the wrong magnetic order, or give one to a crystal that really has none."], "caution": "The crystal's structure or ground state is in some doubt; see the notes after the results.", "values": {"band_gap_eV": 2.58, "gap_type": "indirect", "valence_top_at": "zone-boundary point k = (0, 0, 0.5)", "conduction_bottom_at": "near k = (1, 0.22, 0)", "least_direct_gap_eV": 2.63, "least_direct_gap_at": "near k = (0, 0.44, 0)"}, "structure": {"cell": {"a": 17.295, "b": 10.152, "c": 9.158, "beta": 96.09}, "sites": [["N", "8f", 0.057, 0.2344, 0.3645], ["H", "8f", 0.0571, 0.3132, 0.8402], ["H", "8f", 0.1335, 0.1393, 0.515], ["H", "8f", 0.1566, 0.4398, 1.0037], ["H", "8f", 0.1833, 0.1549, 0.7709], ["H", "8f", 0.2037, 0.3432, 0.6041], ["H", "8f", 0.1937, 0.2115, 0.2335], ["Mn", "4e", 0, 0.0491, 0.25], ["C", "8f", 0.0317, 0.3515, 0.3076], ["C", "8f", 0.0317, 0.4059, 0.8006], ["C", "8f", 0.0646, 0.4733, 0.3574], ["C", "8f", 0.1084, 0.0996, 1.0057], ["C", "8f", 0.1163, 0.2344, 0.4687], ["C", "8f", 0.129, 0.4691, 0.4646], ["C", "8f", 0.155, 0.3493, 0.5198], ["C", "8f", 0.182, 0.1765, 1.0025], ["C", "8f", 0.2131, 0.1978, 0.8698], ["C", "8f", 0.2195, 0.2288, 0.1323], ["O", "8f", 0.0652, 0.0876, 0.8869], ["O", "8f", 0.0959, 0.0519, 0.1283]], "relaxed_in": "r²SCAN+rVV10", "starting_structure": "a measured one from the Crystallography Open Database"}, "ground_state": {"method": "r²SCAN+rVV10", "program": "dft", "energy_above_hull_meV_per_atom": 189, "band_gap_eV": 1.06, "magnetic_order": "antiferromagnetic"}, "notes_on_the_results": {"notes": ["The remaining notes are on the crystal's structure and ground state.", "Its volume ends 6% smaller than in the measured structure from which it began."]}, "run_times": {"this_property": ["HSE06 single point with band energies (78 atoms, 8 k-points, bands at 4 k-points, spin-polarised): 98 s on 32 vCPUs (AMD EPYC)."]}}